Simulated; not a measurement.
{"series": "Knocking Si, kicked with any ligands of its own, off Si₀.₅Ge₀.₅(100)-(2×1), with one H on each dimer atom, along the normal, after a modification (H replaced by Cl)", "what_changes": "the coverage, and with it the site", "about": "These values are gathered from the members' own records, and the series may have further members that aren't given here. A pair of members is compared in the methods that have both. The methods disagree on it if two put it in opposite orders, each by more than any stated margin, and it's otherwise too close to tell if one is within that margin. Signs are counted likewise. A percentage is null where the mean size is within the margin. Agreement between methods doesn't show that they're right.", "quantities": [{"quantity": "the least kick that takes it off, in eV", "methods_and_checks": ["Molecular dynamics in r²SCAN in VASP, on few k-points, with each threshold found to within 3%. Where surfaces are compared, each has one site, chosen for its few bonds to the host, and beside a foreign atom if any is. It needn't be the easiest site. A group's atoms all get the same velocity, and the threshold for a recoil of just one of them could be quite different. A sample was searched again in other functionals. Three thresholds in r²SCAN were checked against electron-beam damage. A threshold's largest part is the energy to free an atom, which was checked by 24 elements' cohesive energies, without zero-point or spin–orbit terms. In r²SCAN those are a mean of 0.36 eV (6%) off, and the differences between elements 0.51 eV (25%), of which 94% have the right sign. The three thresholds meet the marks that were set beforehand, and those differences miss theirs, of 20%. Neither check has a surface of this sort, so it's unchecked."], "members": [{"member": "none: SiH from atom 52, with 3 bonds to Ge", "r²SCAN": 8.15}, {"member": "1 in the cell, or 0.8 per nm²: SiCl from atom 68, with 3 bonds to Ge", "r²SCAN": 7.84}, {"member": "2 in the cell, or 1.6 per nm²: SiCl from atom 68, with 3 bonds to Ge", "r²SCAN": 7.84}, {"member": "4 in the cell, or 3.3 per nm²: SiCl from atom 68, with 3 bonds to Ge", "r²SCAN": 7.84, "PBEsol": 7.7, "RPBE": 6.46}, {"member": "6 in the cell, or 4.9 per nm²: SiCl from atom 68, with 3 bonds to Ge", "note": "After a weaker kick it comes back while moving fast sideways, and might then bounce off.", "r²SCAN": 7.66}, {"member": "8 in the cell, or 6.5 per nm²: SiCl from atom 68, with 3 bonds to Ge", "r²SCAN": 7.35}]}, {"quantity": "the frozen removal energy, in eV", "methods_and_checks": ["In VASP, on few k-points. The energy to take the kicked atoms far away with every atom frozen, theirs and the slab's, as single points on the r²SCAN structure. The slab and the free atoms are each neutral, and each the lowest that a few starting spins led to. The other methods start from r²SCAN's electronic states, and only rVV10 has long-range dispersion. Nothing relaxes, so it's more than a desorption energy. It can't be measured."], "members": [{"member": "none: SiH from atom 52, with 3 bonds to Ge", "r²SCAN": 6.52, "r²SCAN+rVV10": 6.67, "PBEsol": 6.53, "RPBE": 5.66, "HSE06": 6.6}, {"member": "1 in the cell, or 0.8 per nm²: SiCl from atom 68, with 3 bonds to Ge", "r²SCAN": 5.85, "r²SCAN+rVV10": 6.07, "PBEsol": 5.8, "RPBE": 4.94, "HSE06": 5.92}, {"member": "2 in the cell, or 1.6 per nm²: SiCl from atom 68, with 3 bonds to Ge", "r²SCAN": 5.85, "r²SCAN+rVV10": 6.07, "PBEsol": 5.81, "RPBE": 4.95, "HSE06": 5.92}, {"member": "4 in the cell, or 3.3 per nm²: SiCl from atom 68, with 3 bonds to Ge", "r²SCAN": 5.85, "r²SCAN+rVV10": 6.08, "PBEsol": 5.8, "RPBE": 4.93, "HSE06": 5.91}, {"member": "6 in the cell, or 4.9 per nm²: SiCl from atom 68, with 3 bonds to Ge", "r²SCAN": 5.79, "r²SCAN+rVV10": 6.03, "PBEsol": 5.72, "RPBE": 4.83, "HSE06": 5.84}, {"member": "8 in the cell, or 6.5 per nm²: SiCl from atom 68, with 3 bonds to Ge", "r²SCAN": 5.61, "r²SCAN+rVV10": 5.88, "PBEsol": 5.48, "RPBE": 4.58, "HSE06": 5.65}], "agreement": {"margin": 0.1, "all methods": {"on_each_member's_sign": {"agree": 6, "disagree": 0}, "on_each_pair's_order": {"agree": 9, "disagree": 0, "too_close_to_tell": 6}}, "r²SCAN+rVV10 against r²SCAN": {"on_each_member's_sign": {"agree": 6, "disagree": 0}, "on_each_pair's_order": {"agree": 9, "disagree": 0, "too_close_to_tell": 6}, "mean_difference": 0.222, "mean_absolute_difference_as_percent_of_the_mean_size": 3.7, "mean_absolute_difference_in_changes_between_members_as_percent_of_their_mean_size": 14.2}, "PBEsol against r²SCAN": {"on_each_member's_sign": {"agree": 6, "disagree": 0}, "on_each_pair's_order": {"agree": 9, "disagree": 0, "too_close_to_tell": 6}, "mean_difference": -0.055, "mean_absolute_difference_as_percent_of_the_mean_size": 1.0, "mean_absolute_difference_in_changes_between_members_as_percent_of_their_mean_size": 16.7}, "RPBE against r²SCAN": {"on_each_member's_sign": {"agree": 6, "disagree": 0}, "on_each_pair's_order": {"agree": 9, "disagree": 0, "too_close_to_tell": 6}, "mean_difference": -0.93, "mean_absolute_difference_as_percent_of_the_mean_size": 15.7, "mean_absolute_difference_in_changes_between_members_as_percent_of_their_mean_size": 22.0}, "HSE06 against r²SCAN": {"on_each_member's_sign": {"agree": 6, "disagree": 0}, "on_each_pair's_order": {"agree": 9, "disagree": 0, "too_close_to_tell": 6}, "mean_difference": 0.0617, "mean_absolute_difference_as_percent_of_the_mean_size": 1.0, "mean_absolute_difference_in_changes_between_members_as_percent_of_their_mean_size": 5.7}}}]}